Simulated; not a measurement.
{"formula": "AuSn4", "space_group": "I4_1/a", "property": "Bader charges", "method": {"name": "r²SCAN, with Bader's analysis of the density", "program": "our DFT code", "known_error": "In our tests on over 100 crystals, our DFT code's and VASP's mean charges of an element differed by 0.01 e in the median, and by about 0.3 e at most, in perchlorates, where our DFT code's match a calculation with all the electrons."}, "notes": ["A Bader charge is not an oxidation state: in a salt it's usually smaller, and in an alloy it also counts how the atoms share the space.", "Our own script averages the atoms' charges, and gives any maximum of the density on a bond between two like atoms of a non-metal or metalloid to those atoms.", "Electrons between the atoms, as in an electride, count as an atom's unless the density has a maximum there.", "The values leave out spin–orbit coupling.", "The remaining notes are on the crystal's structure and ground state.", "r²SCAN puts grey tin, the reference for Sn, about 0.1 eV per atom too far below white tin, the metal (against the real difference in Mehl et al., arXiv:2010.07168). So a metal's formation energy can be about 0.1 eV too high for each Sn atom, as our fit to measured intermetallics also finds, with a wide scatter. That changes its energy above the hull only where elemental Sn is a competing phase."], "caution": "The crystal's structure or ground state is in some doubt; see the notes after the results.", "values": {"mean_charges_e": {"Au": -0.89, "Sn": 0.22}, "mean_basin_volumes_Å3": {"Au": 25.1, "Sn": 26.4}}, "structure": {"origin_choice": 2, "cell": {"a": 6.309, "c": 13.118}, "sites": [["Au", "4a", 0, 0.25, 0.125], ["Sn", "16f", 0.186, 0.0258, 0.7171]], "relaxed_in": "r²SCAN", "starting_structure": "a calculated one from the Alexandria database"}, "ground_state": {"method": "r²SCAN", "program": "our DFT code", "energy_above_hull_meV_per_atom": 135, "magnetic_order": "none"}, "notes_on_the_results": {"notes": ["The remaining notes are on the crystal's structure and ground state.", "Another structure of this formula, one from the Materials Project in space group Ccce, lies 48 meV per atom below the crystal."]}, "run_times": {"this_property": ["Our DFT code, r²SCAN single point with Bader charges (10 atoms, 432 k-points): 10 s on 16 vCPUs (AMD EPYC)."]}}